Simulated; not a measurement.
{"formula": "DyMnCu4P3", "space_group": "Pnma", "property": "orbital make-up of the electronic states", "method": {"name": "r²SCAN, with Löwdin's projections of the states", "program": "our DFT code", "known_error": "In our tests on 61 crystals, our DFT code and VASP agreed within 0.05 eV on a centre and 1 point on a share nine times in ten, but another choice of orbitals often changes a share by 10 to 60% of itself, and typically moves a centre by 0.1 eV, or by 0.3 for an early metal's d and 0.7 for a metal's p."}, "notes": ["Our DFT code projects the states on free atoms' orbitals, made orthogonal by Löwdin's method, and our own script averages over energy, so counts and shares are approximate.", "A shell's centre is the mean energy of the middle 80% of its filled states, over all its element's atoms, and its marks are the means around their 10% and 90% points. Its count includes its share of the bonds, so a formally empty shell has one too.", "Energies are from the Fermi level, and states are counted down to −12 eV, or −17 for Dy 5d and P 3p. A shell may have gaps between its marks, so its centre is a mean and needn't be a level. Weight in a distant band can pull a mark far out, and the centre too.", "Densities of states are of both spins, and are converged to about 5%, except beside narrow peaks and in dips. Those at the Fermi level are averaged over about 0.1 eV, so beside a steep edge they take in its tail.", "The rest of the states lies in shells that aren't named, such as most elements' outer s, or in no orbital, as between the atoms. Most metals' empty p shells aren't projected on, so their neighbours' counts and shares take in part of that weight.", "The d shell of Dy is wide enough to take in part of the neighbours' states, so its weight in the filled states and at the Fermi level can be too high.", "The remaining notes are on the crystal's structure and ground state.", "Dy is calculated as trivalent, with its 4f electrons held in the core, so their moment and levels are left out. Its PAW file is pslibrary's, regenerated with an added f projector that was set by agreement with VASP.", "r²SCAN can give a metal moments that are too large, or that the real one lacks, and can choose the wrong order."], "caution": "The crystal's structure or ground state is in some doubt; see the notes after the results.", "values": {"filled_shells": {"Dy 5d": {"electrons_per_atom": 2.4, "centre_eV": null, "lower_mark_eV": null, "upper_mark_eV": -1.1}, "Mn 3d": {"electrons_per_atom": 5.6, "centre_eV": -3.53, "lower_mark_eV": -5.5, "upper_mark_eV": -1.5}, "Cu 3d": {"electrons_per_atom": 9.7, "centre_eV": -3.94, "lower_mark_eV": -5.5, "upper_mark_eV": -2.5}, "P 3p": {"electrons_per_atom": 4.2, "centre_eV": -4.68, "lower_mark_eV": -7.3, "upper_mark_eV": -1.3}}, "states_at_the_fermi_level_per_eV_per_atom": 0.048, "mean_states_per_eV_per_atom_in_ranges_from_the_fermi_level": {"−1.5 to 0 eV": 0.29, "−0.3 to 0 eV": 0.083, "0 to 0.3 eV": 0.088, "0 to 1.5 eV": 0.34}, "shares_at_the_fermi_level_percent": {"P 3p": 35, "Dy 5d": 21, "Cu 3d": 17, "Mn 3d": 14, "the rest": 13}, "states_at_the_fermi_level_per_eV_per_atom_of_its_element": {"Dy 5d": 0.089, "Mn 3d": 0.062, "Cu 3d": 0.019, "P 3p": 0.051}}, "structure": {"cell": {"a": 12.558, "b": 3.77, "c": 10.82}, "sites": [["Dy", "4c", 0.2083, 0.25, 0.0793], ["Mn", "4c", 0.4814, 0.25, 0.2076], ["Cu", "4c", 0.1785, 0.25, 0.7837], ["Cu", "4c", 0.1958, 0.25, 0.3702], ["Cu", "4c", 0.4351, 0.25, 0.96], ["Cu", "4c", 0.4942, 0.25, 0.5881], ["P", "4c", 0.1217, 0.25, 0.5783], ["P", "4c", 0.3708, 0.25, 0.7559], ["P", "4c", 0.3852, 0.25, 0.4047]], "relaxed_in": "r²SCAN", "starting_structure": "a calculated one from the Materials Project"}, "ground_state": {"method": "r²SCAN", "program": "our DFT code", "energy_above_hull_meV_per_atom": 0, "magnetic_order_without_4f_moments": "antiferromagnetic"}, "notes_on_the_results": {"notes": ["Part of Dy 5d lies far down, among the s bands, which pull its lower mark down to −10.5 eV, and can pull its centre too, which comes out at −4.18 eV, so neither is given as a value.", "Within 1.5 eV of the Fermi level the density of states, per eV and atom and averaged over about 0.1 eV, is highest (0.56) at the upper end of that range. Within 1.5 eV of the Fermi level it is lowest (0.048) at the Fermi level.", "The remaining notes are on the crystal's structure and ground state.", "The ground state's bands, in r²SCAN, touch or overlap only slightly, and that functional can close a real gap."]}, "run_times": {"this_property": ["Our DFT code, r²SCAN single point with density of states (36 atoms, 120 k-points, 612-point k-mesh for the density of states, spin-polarised): 27 min on 16 vCPUs (Intel Xeon)."]}}